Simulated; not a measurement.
{"formula": "KNaNp2Br8", "space_group": "P-1", "property": "orbital make-up of the electronic states", "method": {"name": "r²SCAN+U (U = 1 eV on Np), with Löwdin's projections of the states", "program": "dft", "known_error": "We haven't tested it with a U on an f shell, and without a U another choice of orbitals often changes a share by 10 to 60% of itself, and typically moves a centre by 0.1 eV, or by 0.3 for an early metal's d and 0.7 for a metal's p."}, "notes": ["The DFT code projects the states on free atoms' orbitals, made orthogonal by Löwdin's method, and our own script averages over energy, so counts and shares are approximate.", "A shell's centre is the mean energy of the middle 80% of its filled states, over all its element's atoms, and its marks are the means around their 10% and 90% points. Its count includes its share of the bonds, so a formally empty shell has one too.", "Energies are from the valence-band top, and states are counted down to −12 eV, or −17 for K 3p, Np 6d and Br 4p. A shell may have gaps between its marks, so its centre is a mean and needn't be a level. Weight in a distant band can pull a mark far out, and the centre too.", "The U lowers the filled states of the shell that it acts on and raises the empty ones, so these figures depend on its size.", "In reality the 5f states of Np are much changed by spin–orbit coupling and by correlation, which are left out, so their figures are only a rough guide.", "The shares of the highest filled and the lowest empty state are means over any states that are degenerate with them. Those within 0.3 eV can differ, since a flatter band nearby can outweigh that state.", "The rest of the states lies in shells that aren't named, such as most elements' outer s, or in no orbital, as between the atoms. Most metals' empty p shells aren't projected on, so their neighbours' counts and shares take in part of that weight.", "The d shell of Np is wide enough to take in part of the neighbours' states, so its weight in the filled states can be too high.", "These states are calculated without spin–orbit coupling, which would split Br 4p.", "The remaining notes are on the crystal's structure and ground state.", "The ground state's moments on neptunium are the spins alone, without the orbital moments that spin–orbit coupling brings. The real moments on neptunium, and their order, may be quite different, or they may vanish.", "With spin–orbit coupling a gap in r²SCAN+U is usually too narrow, so it needn't be nearer the real one than the gap without.", "r²SCAN+U can choose the wrong magnetic order, or give one to a crystal that really has none."], "caution": "The crystal's structure or ground state is in some doubt; see the notes after the results.", "values": {"filled_shells": {"K 3p": {"electrons_per_atom": 6.0, "centre_eV": -12.84, "lower_mark_eV": -13.0, "upper_mark_eV": -12.8}, "Np 6d": {"electrons_per_atom": 1.6, "centre_eV": null, "lower_mark_eV": null, "upper_mark_eV": -2.1}, "Np 5f": {"electrons_per_atom": 4.2, "centre_eV": -0.5, "lower_mark_eV": -1.9, "upper_mark_eV": -0.2}, "Br 4p": {"electrons_per_atom": 5.4, "centre_eV": -2.38, "lower_mark_eV": -3.4, "upper_mark_eV": -1.5}}, "shares_within_0.3_eV_of_the_valence_band_top_percent": {"Np 5f": 83, "Br 4p": 16, "the rest": 1}, "shares_within_0.3_eV_of_the_conduction_band_bottom_percent": {"Np 5f": 89, "Np 6d": 6, "Br 4p": 3, "the rest": 2}, "shares_of_the_highest_filled_state_percent": {"Np 5f": 75, "Br 4p": 24}, "shares_of_the_lowest_empty_state_percent": {"Np 5f": 95, "Br 4p": 2, "Np 6d": 1, "the rest": 2}, "other_spins_edge_below_the_valence_band_top_eV": 1.37, "other_spins_edge_above_the_conduction_band_bottom_eV": 0.73, "top_and_bottom_have_opposite_spins": false}, "structure": {"cell": {"a": 6.866, "b": 7.215, "c": 8.987, "alpha": 90.63, "beta": 90.87, "gamma": 92.98}, "sites": [["K", "1a", 0, 0, 0], ["Na", "1b", 0, 0, 0.5], ["Np", "2i", 0.4998, 0.4997, 0.2549], ["Br", "2i", 0.2507, 0.1714, 0.2735], ["Br", "2i", 0.2533, 0.1692, 0.7355], ["Br", "2i", 0.2693, 0.6503, 0.4988], ["Br", "2i", 0.2752, 0.6378, 0.9986]], "relaxed_in": "r²SCAN+U (U = 1 eV on Np)", "starting_structure": "a calculated one from the Alexandria database"}, "ground_state": {"method": "r²SCAN+U", "program": "dft", "energy_above_hull_meV_per_atom": 57, "magnetic_order": "ferromagnetic", "kind_of_order_is_decided_in_this_method": false}, "notes_on_the_results": {"notes": ["Part of Np 6d lies far down, among the s bands, which pull its lower mark down to −14.6 eV, and can pull its centre too, which comes out at −4.41 eV, so neither is given as a value.", "The highest energy at which K 3p holds most of the states is −12.78 eV, and the next band begins 8.70 eV above that.", "The remaining notes are on the crystal's structure and ground state.", "The magnetic order is undecided, since the lowest states are too close to rank with confidence.", "The gap depends on the order: in r²SCAN+U and on the same k-points, another state, with opposed spins and no net moment, has a gap that is 0.06 eV wider.", "The electrons with a U may settle in several states, and this is the lowest that a search found in this cell. An order of f orbitals can distort a crystal far more here than it really does."]}, "run_times": {"this_property": ["r²SCAN+U single point with density of states (12 atoms, 48 k-points, 448-point k-mesh for the density of states, spin-polarised): 2.2 min on 16 vCPUs (Intel Xeon)."]}}